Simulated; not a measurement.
{"formula": "Cs2KAlBi2", "space_group": "Ibam", "property": "refractive index and optical absorption", "method": {"name": "r²SCAN+rVV10 by independent particles, moved to HSE06's gap, without excitons, local fields, phonons or spin–orbit coupling", "program": "dft", "known_error": "In our test on PbTe, whose gap spin–orbit coupling nearly closes, this method falsely made it a solar cell of 28% efficiency."}, "notes": ["If p, d or f levels of Bi form a band edge, spin–orbit coupling mixes them, which can brighten a weak or forbidden transition, though not one that parity forbids, and can shrink the spread between polarisations.", "The onsets share the error of HSE06's gap. In our tests on 56 compounds of Tl, Pb or Bi, HSE06 without spin–orbit coupling missed the measured gap by 0.5 eV on average, and was usually too wide.", "The remaining notes are on the crystal's structure and ground state.", "The ground state's two gaps alone don't show whether spin–orbit coupling has inverted the bands.", "Without spin–orbit coupling, the gap in r²SCAN+rVV10 of a compound of Pb, Bi or Po can be far wider than the real one, as it is in PbTe and Bi₂Te₃.", "With spin–orbit coupling a gap in r²SCAN+rVV10 is usually too narrow, unless the bands are inverted, so it needn't be nearer the real one than the gap without."], "caution": "Some of these results are doubtful; see the notes after them.", "structure": {"cell": {"a": 8.094, "b": 16.752, "c": 7.458}, "sites": [["Cs", "8j", 0.252, 0.3293, 0], ["K", "4a", 0, 0, 0.25], ["Al", "4b", 0.5, 0, 0.25], ["Bi", "8j", 0.1865, 0.5915, 0]], "relaxed_in": "r²SCAN+rVV10", "starting_structure": "a calculated one from the Alexandria database"}, "values": {"refractive_index_at_long_wavelengths": 2.85, "electronic_permittivity": 8.13, "refractive_index_at_589_nm": 3.42, "refractive_index_at_589_nm_by_polarisation": {"along a": 3.49, "along b": 3.14, "along c": 3.63}, "birefringence_at_long_wavelengths": 0.196, "birefringence_at_589_nm": 0.493, "abbe_number": null, "onset_of_direct_absorption_at_1_per_μm_eV": 1.3, "onset_above_band_gap_eV": 0.32, "onset_of_direct_absorption_at_10_per_μm_eV": 1.89, "direct_absorption_at_589_nm_per_μm": 18, "efficiency_of_an_ideal_solar_cell_0.5_μm_thick_by_direct_absorption_percent": 23.1}, "ground_state": {"method": "r²SCAN+rVV10", "program": "dft", "energy_above_hull_meV_per_atom": 0, "magnetic_order": "none"}, "notes_on_the_results": {"notes": ["Spin–orbit coupling takes much of HSE06's gap, so this spectrum, which lacks it, may be far from the real one.", "Every transition is moved up by 0.21 eV, which makes the least direct gap 1.04 eV, as in HSE06. The band gap in HSE06 is 0.98 eV, and without phonons nothing is absorbed between the two.", "The transition across r²SCAN+rVV10's least direct gap, at Γ, is forbidden or nearly so: its Kane energy 2|p|²/m is under 0.01 eV. The first transition at that point whose mean Kane energy is 1 eV or more lies 0.17 eV higher.", "Some polarisation reaches 1 per μm at 1.23 eV, and at 1.35 eV all of them do, a spread of 0.12 eV. By axis, it is first reached at 1.23 eV along a, 1.35 eV along b and 1.32 eV along c.", "Up to 8 eV, the mean ε₂, smoothed by 0.1 eV, has a peak of 13 at 3.1 eV.", "Light of 589 nm lies above the direct gap, so the index there is the real part of a complex one, which we haven't tested and which can change fast with the wavelength. The mean index doesn't rise from 656 nm to 486, where it is 3.48 and 3.22, so it has no Abbe number.", "Sunlight (AM1.5G) offers 49.4 mA/cm² above the band gap of 0.98 eV, of which a film 500 nm thick on a mirror, with no reflection at its front, absorbs 36.8 by direct transitions. With only the radiative loss of a perfect absorber with that gap, a film's efficiency would be 23.1%.", "Spin–orbit coupling, which is left out, narrows the least direct gap by 0.42 eV, and may move the onsets by as much. A solar cell's efficiency could be far from this one.", "Spin–orbit coupling may invert these bands, which would make this spectrum's edge false."]}, "run_times": {"this_property": ["HSE06 single point with band energies (12 atoms, 32 k-points, bands at 7 k-points): 26 s on 32 vCPUs (Intel Xeon).", "r²SCAN+rVV10 single point with independent-particle optics (12 atoms, 75 k-points, 144 bands, k·p interpolation between the k-points): 1.8 min on 4 vCPUs (Intel Xeon).", "r²SCAN+rVV10 single point with independent-particle optics (12 atoms, 75 k-points, 1 k-point for the optics, 22 empty bands): 64 s on 4 vCPUs (Intel Xeon).", "Together these used 25 vCPU-minutes."]}}